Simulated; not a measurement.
{"molecule": "RhI4", "what": "The cross section and rate for the ionisation of rhodium tetraiodide by electrons, with its polarisability, in the gas", "formula": "I4Rh", "about": "Each species is calculated as one molecule in vacuum, in its lowest form found. Molecules are chosen to fill series, and some have never been made.", "series": ["The ions of MI4, in the gas", "The ions of RhX4, in the gas", "The ions of RhIₙ, in the gas"], "method": {"structure": "The lowest form found of the neutral, a doublet, from starts that the learned potential OrbMol-v2 proposed. It was relaxed in ωB97X-D3(BJ), in PySCF.", "cross_section": "The binary-encounter-Bethe (BEB) model of Kim and Rudd (Phys. Rev. A 50, 3954), a formula with no fitted constant, on the binding and kinetic energies of Hartree–Fock orbitals from PySCF 2.15.1. Those are in def2-TZVP. The level with the largest share (49%) of the orbital that ωB97X-D3(BJ)'s ion lacks is moved to ωB97M-V's vertical ionisation energy, as is any that lies above that, and the others keep Hartree–Fock's energies, which are often too deep. The rates depend strongly on those levels, so they're rougher than the peak. It's the total over all the ions that a collision gives, but leaves out excitation followed by autoionisation. Orbitals of like energies are listed together. Atoms beyond Ne have that basis uncontracted, and SBKJC core potentials, after Huo and Kim (Chem. Phys. Lett. 319, 576). Ionisation from those cores is left out.", "on_G₀W₀'s_levels": "The same sum, on ωB97X-D3(BJ)'s orbitals in that basis, with their binding energies from PySCF's G₀W₀ (density-fitted, by analytic continuation), and with no level moved. Each estimates a band of the photoelectron spectrum, without spin–orbit coupling, though beyond about 20 eV a real band often breaks up into satellites. Levels that DFT puts deeper than 40 eV only keep DFT's energies, and are marked so. A level's make-up is Löwdin's, in the free atoms' orbitals. Each spin has levels of its own, which only roughly stand for the ion's multiplets.", "dipole_and_polarisability": "ωB97M-V without its VV10 term, in PySCF, with all electrons in x2c-TZVPPall and diffuse functions. The polarisability is the electronic part alone, from the dipole in small static fields."}, "checks_against_measurements": ["On 1 measured peak cross section of a transition metal's compound, BEB on Hartree–Fock's levels is off by 0.30 Å² (2.0%), but that is too few to judge. BEB on G₀W₀'s levels is off by 9.7%.", "The rates, and the cross sections away from the peak, aren't checked.", "On 23 measured first photoelectron bands of transition metals' compounds (mostly closed shells), G₀W₀ is off by a mean of 0.25 eV (2.6%) and at most 0.7 eV, which passes the limit of 5% that was set beforehand. Their deeper levels aren't checked.", "On 16 measured polarisabilities (of hydrides, halides, three metallocenes and OsO4), ωB97M-V is off by a mean of 0.31 Å³ (3.6%), which passes the limit of 6% that was set beforehand, as do its trends. It had no case like this one, so this counts as unchecked."], "doubts": ["Some of these results are doubtful; see the notes after them."], "vertical_ionisation_energy_eV": {"ωB97M-V": 8.88, "PBE0-D3(BJ)": 8.53, "r²SCAN-D4": 8.29, "B2GP-PLYP-D3(BJ)": 8.04, "CCSD(T)": 8.49}, "Hartree–Fock_orbitals_[binding_eV,kinetic_eV,electrons]": [[9.3, 15.9, 1], [9.9, 16.6, 2], [10.0, 14.6, 2], [10.1, 20.7, 1, "moved to the ionisation energy"], [10.3, 14.6, 1], [10.3, 18.7, 1], [10.5, 22.9, 1], [10.6, 18.3, 1], [10.8, 19.9, 1], [11.2, 14.7, 2], [11.4, 13.0, 1], [11.5, 19.3, 1], [11.8, 22.0, 1], [11.9, 14.1, 1], [12.5, 15.6, 2], [13.1, 28.5, 1], [13.5, 23.3, 1], [14.1, 16.1, 1], [16.1, 55.7, 1], [16.2, 64.0, 2], [16.6, 65.0, 1], [17.2, 70.5, 2], [18.1, 71.5, 1], [24.3, 11.8, 3], [24.4, 14.4, 2], [25.0, 9.9, 1], [25.4, 12.1, 1], [26.0, 10.5, 1], [66.0, 65.4, 3], [70.6, 65.3, 3], [104.1, 43.5, 1], [107.7, 43.3, 1]], "BEB_cross_section_Å²": {"10 eV": 0.236, "12 eV": 2.29, "15 eV": 6.66, "20 eV": 12.7, "30 eV": 19.5, "50 eV": 23.7, "70 eV": 23.6, "100 eV": 21.9, "200 eV": 16.4, "500 eV": 9.2, "1000 eV": 5.48}, "its_peak": {"eV": 58, "Å²": 23.9}, "BEB_rate_coefficient_for_Maxwellian_electrons_m³_per_s": {"kT = 2 eV": {"value": 1.1e-15, "with_the_methods'_highest_and_lowest_ionisation_energies": [1.1e-15, 1.3e-15]}, "kT = 3 eV": {"value": 8.3e-15, "with_the_methods'_highest_and_lowest_ionisation_energies": [8.3e-15, 8.8e-15]}, "kT = 5 eV": {"value": 4.7e-14, "with_the_methods'_highest_and_lowest_ionisation_energies": [4.7e-14, 4.8e-14]}, "kT = 10 eV": {"value": 2.1e-13, "with_the_methods'_highest_and_lowest_ionisation_energies": [2.1e-13, 2.1e-13]}}, "on_G₀W₀'s_levels": {"G₀W₀_levels_[binding_eV,kinetic_eV,electrons,make-up]": [[8.8, 28.9, 1, "84% I 5p"], [9.0, 24.9, 2, "88% I 5p"], [9.1, 30.0, 1, "81% I 5p"], [9.2, 23.9, 1, "89% I 5p"], [9.3, 14.9, 2, "100% I 5p"], [9.3, 31.2, 1, "80% I 5p, 20% Rh 4d"], [9.4, 14.9, 1, "100% I 5p"], [9.4, 18.5, 1, "95% I 5p"], [9.5, 23.5, 1, "89% I 5p"], [10.3, 18.1, 1, "89% I 5p"], [10.5, 14.0, 2, "96% I 5p"], [10.6, 15.7, 1, "93% I 5p"], [10.8, 16.8, 1, "94% I 5p"], [11.1, 14.7, 1, "97% I 5p"], [11.8, 35.8, 1, "49% I 5p, 49% Rh 4d"], [12.1, 16.1, 1, "82% I 5p"], [12.2, 18.8, 1, "78% I 5p"], [12.3, 43.5, 3, "54% Rh 4d, 42% I 5p"], [12.4, 51.9, 2, "72% Rh 4d, 26% I 5p"], [12.6, 46.8, 2, "62% Rh 4d, 35% I 5p"], [12.6, 54.6, 1, "77% Rh 4d, 22% I 5p"], [12.9, 57.2, 1, "78% Rh 4d, 20% I 5p"], [21.0, 12.2, 4, "94% I 5s"], [21.2, 12.7, 2, "94% I 5s"], [21.7, 10.2, 2, "82% I 5s"], [59.3, 65.4, 6, "99% Rh 4p", "DFT's"], [92.7, 43.9, 2, "98% Rh 4s", "DFT's"]], "BEB_cross_section_Å²": {"10 eV": 0.839, "12 eV": 3.75, "15 eV": 9.13, "20 eV": 15.9, "30 eV": 23.7, "50 eV": 28.0, "70 eV": 27.8, "100 eV": 25.7, "200 eV": 19.1, "500 eV": 10.7, "1000 eV": 6.33}, "its_peak": {"eV": 56, "Å²": 28.2}, "BEB_rate_coefficient_for_Maxwellian_electrons_m³_per_s": {"kT = 2 eV": 1.8e-15, "kT = 3 eV": 1.2e-14, "kT = 5 eV": 6.2e-14, "kT = 10 eV": 2.6e-13}, "agreement": "Its first level, at 8.82 eV, is 2% below ωB97M-V's vertical ionisation energy without its spin–orbit shift. Its peak is 18% above that on Hartree–Fock's levels, and its rate at kT = 3 eV is 42% above theirs."}, "in_ωB97M-V": {"dipole_moment_D": 0.51, "mean_polarisability_Å³": 30.0}, "atoms_in_ωB97X-D3(BJ)_Å": "Rh 0.000 0.000 0.000; I 1.189 -2.185 -0.150; I 0.305 0.892 -2.267; I 1.679 1.427 1.082; I -2.128 1.087 0.707", "notes_on_the_results": {"doubts": ["ωB97M-V is 0.39 eV from CCSD(T) for the vertical ionisation energy, so the main value is unsure.", "In ωB97M-V, RhI4⁺ at the neutral's structure is a mixture of spins (⟨S²⟩ is 0.28, against 0.00 for a pure singlet), and no energy is corrected for that."]}, "run_times": ["ωB97X-D3(BJ) relaxations of a neutral species, with its vibrations, and its single points in four functionals and with spin–orbit coupling, and its ions at that structure, its Hartree–Fock orbitals and its dipole in small fields, in PySCF (5 atoms): 5,518 s on 8 vCPUs (Intel Xeon).", "ωB97X-D3(BJ) single points of a neutral and its cation, with the neutral's Hartree–Fock orbitals and G0W0 levels, in PySCF (5 atoms): 707 s on 8 vCPUs (Intel Xeon)."]}